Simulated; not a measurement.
{"formula": "Sr5RhAu2", "space_group": "C2/c", "property": "electric field gradients and quadrupole couplings", "method": {"name": "r²SCAN", "program": "dft", "known_error": "These runs use's own PAW data, which differ from the ground state's."}, "notes": ["The gradients are for atoms at rest. Vzz is the tensor's principal value of largest size. A coupling is the size of eQVzz/h, for the isotope's tabulated quadrupole moment Q (Stone, IAEA, INDC(NDS)-0833, 2021). A site's number counts its element's sites in the structure's order.", "Spin–orbit coupling is left out, which can move the gradients at and beside Au. In our tests it moved some heavy elements' by next to nothing, and Bi's in Bi₂Se₃ by over half."], "caution": "Some of these results are doubtful; see the notes after them.", "structure": {"cell": {"a": 17.812, "b": 7.472, "c": 8.237, "beta": 96.53}, "sites": [["Sr", "4e", 0, 0.0724, 0.25], ["Sr", "8f", 0.0958, 0.3917, 0.921], ["Sr", "8f", 0.2167, 0.0764, 0.3102], ["Rh", "4c", 0.25, 0.25, 0], ["Au", "8f", 0.0988, 0.2116, 0.572]], "relaxed_in": "r²SCAN", "starting_structure": "a calculated one from the Alexandria database"}, "values": {"sites": {"Sr1": {"Vzz_1e21_V_per_m2": 4.07, "asymmetry": 0.81, "isotope": "87Sr", "quadrupole_coupling_size_MHz": 30.0, "highest_NQR_line_MHz": 4.73}, "Sr2": {"Vzz_1e21_V_per_m2": 3.21, "asymmetry": 0.4, "isotope": "87Sr", "quadrupole_coupling_size_MHz": 23.7, "highest_NQR_line_MHz": 3.9}, "Sr3": {"Vzz_1e21_V_per_m2": -4.98, "asymmetry": 0.27, "isotope": "87Sr", "quadrupole_coupling_size_MHz": 36.8, "highest_NQR_line_MHz": 6.09}, "Rh": {"Vzz_1e21_V_per_m2": 2.05, "asymmetry": 0.93}, "Au": {"Vzz_1e21_V_per_m2": -7.82, "asymmetry": 0.6, "Vzz_axis": "at 86° to its shortest bond (to Sr)", "isotope": "197Au", "quadrupole_coupling_size_MHz": 103, "highest_NQR_line_MHz": 54.8}}}, "ground_state": {"method": "r²SCAN", "program": "dft", "energy_above_hull_meV_per_atom": 30, "magnetic_order": "none"}, "notes_on_the_results": {"notes": ["By Löwdin's projections in the DFT code, Au's d orbitals hold 9.71 electrons, and dxy + dx²−y² − (dxz + dyz)/2 − dz² is −0.01, with z along the axis of Vzz. These counts move charge from anions to cations, so they compare only between sites with like neighbours, and to about 0.03 electron. A positive imbalance makes Vzz more positive, but uneven p orbitals, which aren't counted, often outweigh it.", "The gradient at Au is less sure than the known error says. Those of linear gold(I) were 11 to 38% too small, and those of square-planar gold(III) up to 1.9 mm/s off, most of all where the measured one is near zero.", "At Sr1, Sr2, Sr3 and Rh, a coarser mesh of k-points may change the gradient by up to a quarter, or by 0.04 × 10²¹ V/m² where it is small.", "Where the asymmetry is near 1, Vzz's sign and axis say little."]}, "run_times": {"this_property": ["r²SCAN single point with electric field gradients (16 atoms, 384 k-points): 3.1 min on 16 vCPUs (Intel Xeon).", "r²SCAN single point with electric field gradients on a coarser k-mesh as a check (16 atoms, 162 k-points): 78 s on 4 vCPUs (Intel Xeon).", "r²SCAN single point (16 atoms, 162 k-points): 33 s on 16 vCPUs (AMD EPYC).", "Together these used 64 vCPU-minutes."]}}